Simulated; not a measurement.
{"material": "Fm-3m TaC(100) on P-62m Pd₂Si(10-10)", "family": "joints between two conductors", "design": {"substrate": "Pd2Si", "film": "TaC", "fit": 1}, "method": "One abrupt interface between two stoichiometric slabs in vacuum, at 0 K, with the film strained to the substrate. Indices are on the axes of each space group's standard setting. Each crystal was relaxed beforehand in r²SCAN+rVV10 in VASP. The learned potential PET-MAD ranked its faces and endings, and with D3 chose the arrangement, and but for magnetic metals and some other magnets set the film's thinning and inner displacements and each slab's far face, which DFT holds as they are. r²SCAN+rVV10 in our DFT code (PAW, 480 eV, dipole correction) relaxed up to 6 Å on each side of the interface, and the same atoms of each slab alone, for up to three pairs of endings. The values are those of the pair whose joined cell has the lowest energy in that DFT, once their unlike far faces are allowed for. The joined cells have the same atoms, and what one far face costs more than another is taken from single points of the same method, on slabs as wide as one repeat of the ending, which have those far faces, as the potential relaxed them, under the same top.", "check_against_measurements": {"summary": "The works were compared with published values for 30 pairs. The 6 pairs of solid elements, whose values rest on estimated surface energies, were 0.27 J/m² off (root mean square), but the 24 of a metal on a carbide, nitride or boride, mostly measured as liquid drops and then raised by 28% (the median by which the solid metals' calculated surface energies exceed their liquids' measured surface tensions), were 1.3 J/m² too high on average, and their differences hardly beat predicting none (1.15 against 1.26 J/m²). The work functions of 41 faces, nearly all of elements, were 0.31 eV off, and 0.11 eV too low on average. Works between other compounds, and the distance, are unchecked. About a fifth of the library was added after this comparison: most of its magnets, ordered alloys and semimetals, every crystal of over 24 atoms, and those with Pr, Nd or a noble gas.", "properties": {"work of separation": {"bar": "missed, with an error in a change of 1.18 J/m², against a bar of 0.45 and 1.44 for predicting no change", "least_change_taken_as_resolved": "1.45 J/m²"}, "contact potential": {"bar": "missed, with an error in a change of 0.41 eV, against a bar of 0.30 and 0.82 for predicting no change", "least_change_taken_as_resolved": "0.45 eV"}}}, "warnings": ["Nothing tests how far the two crystals would react in time, or whether this interface could be grown. Other faces, endings or oxygen contents can give very different values."], "caution": "Some of these results are doubtful; see the notes after them.", "substrate": {"formula": "Pd2Si", "space_group": "P-62m", "lattice_lengths_A": [6.466, 6.466, 3.492], "face": "(10-10)", "cells_in_the_ending": 1, "outer_planes_before_relaxing": "Pd₂Si, Pd at 1.5 Å, Si at 1.9 Å, Pd at 2.2 Å", "on_the_relaxed_bare_face": "each element's outermost atom lies at a depth of 0.0 Å for Pd and 0.1 Å for Si", "bare_work_function_eV": 4.69}, "film": {"formula": "TaC", "space_group": "Fm-3m", "lattice_lengths_A": [4.455, 4.455, 4.455], "face": "(100)", "cells_in_the_ending": 1, "outer_planes_before_relaxing": "TaC, TaC at 2.2 Å", "on_the_relaxed_bare_face": "each element's outermost atom lies at a depth of 0.0 Å for C and 0.2 Å for Ta", "note": "The lattice lengths are the unstrained crystal's, and the bare levels the strained film's.", "bare_work_function_eV": 3.69}, "fit": "9 cells of TaC(100) on 4 of Pd₂Si(10-10), with [01-3] along [0001], in 90.3 Å² and 216 atoms; the film is strained by +3.7% and −2.5% in the plane and +0.0% along its normal", "values": {"work_of_separation_J_per_m2": 2.21, "shortest_distance_across_A": 1.98, "contact_potential_eV": -1.0}, "standard_errors": {"work_of_separation_J_per_m2": 0.01, "contact_potential_eV": 0.03}, "definitions": {"work_of_separation_J_per_m2": "The energy to part the interface into two relaxed slabs, with the film still strained.", "shortest_distance_across_A": "The shortest distance between an atom of the substrate and one of the film.", "contact_potential_eV": "The film's work function less the substrate's, on the bare faces that join.", "standard_errors": "Rough allowances for tied endings, a field in a slab, charge in r²SCAN's bands or a semimetal's gap on the k-mesh. They aren't statistical, and leave out the method's own error."}, "search": ["the learned potential PET-MAD, with D3's dispersion, relaxed 30 placings of 3 pairs of endings, and has a work of separation of 2.50 J/m² for this one", "Pd₂Si ends, before relaxing and in one cell of its face, in Pd₂Si, Pd at 1.5 Å, Si at 1.9 Å, Pd at 2.2 Å", "TaC ends, before relaxing and in one cell of its face, in TaC, TaC at 2.2 Å"], "other_endings": null, "bonding": "shortest distance across 1.98 Å (C–Si, the film's atom first); contacts within 1.17 times their covalent radii and 0.7 Å of both atoms' shortest: C–Si 2.2 per nm² at 1.98–2.01 Å, C–Pd 6.6 per nm² at 2.18–2.45 Å, Ta–Si 2.2 per nm² at 2.68–2.73 Å, Ta–Pd 8.9 per nm² at 2.76–3.56 Å", "structure": {"cell_A": [[-6.983, 0.0, 0.0], [-3.492, -12.931, 0.0], [0.0, 0.0, 43.2]], "symbols": "Pd Si Pd Pd Si Pd Pd Pd Si Pd Si Pd Pd Si Pd Pd Pd Si Pd Si Pd Pd Si Pd Pd Pd Si Pd Si Pd Pd Si Pd Pd Pd Si Pd Si Pd Pd Si Pd Pd Pd Si Pd Si Pd Pd Si Pd Pd Pd Si Pd Si Pd Pd Si Pd Pd Pd Si Pd Si Pd Pd Si Pd Pd Pd Si Pd Si Pd Pd Si Pd Pd Pd Si Pd Si Pd Pd Si Pd Pd Pd Si Pd Si Pd Pd Si Pd Pd Pd Si Pd Si Pd Pd Si Pd Pd Pd Si Ta C Ta C Ta C Ta C Ta C Ta C Ta C Ta C Ta C Ta C Ta C Ta C Ta C Ta C Ta C Ta C Ta C Ta C Ta C Ta C Ta C Ta C Ta C Ta C Ta C Ta C Ta C Ta C Ta C Ta C Ta C Ta C Ta C Ta C Ta C Ta C Ta C Ta C Ta C Ta C Ta C Ta C Ta C Ta C Ta C Ta C Ta C Ta C Ta C Ta C Ta C Ta C Ta C Ta C", "substrate_atoms": 108, "positions_from_the_learned_potential_A": [[-5.24, -2.39, 7.32], [-5.24, -6.48, 7.74], [-6.98, -4.67, 7.98], [-6.98, -1.19, 9.15], [-5.23, -3.22, 9.45], [-5.24, -5.57, 9.97], [-6.98, -3.88, 11.42], [-5.24, -1.71, 11.34], [-6.98, -6.47, 11.4], [-5.24, -5.61, 12.85], [-5.24, -3.23, 13.23], [-6.98, -1.27, 13.57], [-6.98, -4.5, 14.76], [-5.24, -0.0, 15.1], [-5.24, -2.38, 15.48], [-6.98, -0.69, 16.96], [-5.24, -4.95, 16.96], [-6.98, -3.23, 16.96], [-5.22, -2.38, 18.43], [-5.26, -6.46, 18.84], [-6.95, -4.5, 19.12], [-6.99, -1.25, 20.31], [-5.25, -3.21, 20.67], [-5.36, -5.62, 21.12], [-6.86, -3.86, 22.56], [-5.29, -1.57, 22.51], [-7.24, -6.37, 22.79], [-1.75, -2.39, 7.32], [-8.73, -6.48, 7.74], [-3.49, -4.67, 7.98], [-3.49, -1.19, 9.15], [-1.74, -3.22, 9.45], [-1.75, -5.57, 9.97], [-3.49, -3.88, 11.42], [-1.75, -1.71, 11.34], [-3.49, -6.47, 11.4], [-1.75, -5.61, 12.85], [-1.75, -3.23, 13.23], [-3.49, -1.27, 13.57], [-3.49, -4.5, 14.76], [-1.75, -0.0, 15.1], [-1.75, -2.38, 15.48], [-3.49, -0.69, 16.96], [-1.75, -4.95, 16.96], [-3.49, -3.23, 16.96], [-1.76, -2.41, 18.44], [-8.71, -6.47, 18.8], [-3.5, -4.56, 19.2], [-3.48, -1.31, 20.34], [-1.62, -3.17, 20.73], [-1.62, -5.55, 21.05], [-3.49, -3.86, 22.27], [-1.69, -1.65, 22.63], [-3.44, -6.37, 22.32], [-5.24, -8.86, 7.32], [-1.75, -0.02, 7.74], [-6.98, -11.14, 7.98], [-6.98, -7.65, 9.15], [-5.23, -9.69, 9.45], [-5.24, -12.03, 9.97], [-6.98, -10.35, 11.42], [-5.24, -8.18, 11.34], [-3.49, -0.01, 11.4], [-5.24, -12.08, 12.85], [-5.24, -9.7, 13.23], [-6.98, -7.74, 13.57], [-6.98, -10.97, 14.76], [-5.24, -6.47, 15.1], [-5.24, -8.84, 15.48], [-6.98, -7.15, 16.96], [-5.24, -11.41, 16.96], [-6.98, -9.7, 16.96], [-5.26, -8.85, 18.43], [-1.72, -0.04, 18.78], [-7.0, -11.05, 19.13], [-7.01, -7.73, 20.34], [-5.42, -9.64, 20.67], [-5.25, -12.11, 21.0], [-6.82, -10.44, 22.58], [-5.32, -7.99, 22.64], [-7.0, -12.93, 22.41], [-8.73, -8.86, 7.32], [-5.24, -0.02, 7.74], [-3.49, -11.14, 7.98], [-3.49, -7.65, 9.15], [-8.72, -9.69, 9.45], [-8.73, -12.03, 9.97], [-3.49, -10.35, 11.42], [-8.73, -8.18, 11.34], [-6.98, -0.01, 11.4], [-8.73, -12.08, 12.85], [-8.73, -9.7, 13.23], [-3.49, -7.74, 13.57], [-3.49, -10.97, 14.76], [-8.73, -6.47, 15.1], [-8.73, -8.84, 15.48], [-3.49, -7.15, 16.96], [-8.73, -11.41, 16.96], [-3.49, -9.7, 16.96], [-8.72, -8.85, 18.42], [-8.75, -12.93, 18.84], [-3.47, -10.97, 19.15], [-3.51, -7.7, 20.29], [-8.59, -9.71, 20.63], [-8.76, -12.04, 21.13], [-3.6, -10.2, 22.06], [-8.76, -8.26, 22.53], [-3.6, -12.6, 22.69], [-4.61, -0.57, 35.67], [-8.68, -11.35, 35.88], [-5.97, -12.79, 33.54], [-4.61, -0.57, 33.61], [-4.61, -0.57, 31.37], [-4.03, -2.73, 31.37], [-5.97, -12.78, 29.16], [-4.62, -0.57, 29.15], [-4.61, -0.56, 26.95], [-5.97, -12.78, 26.93], [-5.95, -12.75, 24.81], [-4.6, -0.58, 24.59], [-6.16, -3.45, 35.67], [-6.74, -1.29, 35.88], [-4.03, -2.73, 33.54], [-6.16, -3.45, 33.61], [-6.16, -3.45, 31.37], [-5.58, -5.6, 31.37], [-4.04, -2.73, 29.15], [-6.17, -3.45, 29.16], [-6.16, -3.46, 26.98], [-4.04, -2.72, 26.92], [-4.02, -2.72, 24.82], [-6.18, -3.46, 24.67], [-1.89, -2.01, 35.67], [-5.97, -12.79, 35.88], [-6.75, -1.29, 33.54], [-1.9, -2.01, 33.61], [-1.9, -2.01, 31.37], [-1.31, -4.16, 31.37], [-6.74, -1.28, 29.15], [-1.9, -2.01, 29.17], [-1.92, -2.0, 27.0], [-6.75, -1.3, 26.94], [-6.76, -1.36, 24.84], [-1.91, -2.01, 24.74], [-7.71, -6.32, 35.67], [-1.31, -4.17, 35.88], [-5.58, -5.6, 33.54], [-7.72, -6.32, 33.61], [-7.72, -6.32, 31.37], [-7.13, -8.47, 31.37], [-5.58, -5.6, 29.14], [-7.71, -6.32, 29.15], [-7.7, -6.32, 26.92], [-5.59, -5.61, 26.89], [-5.5, -5.55, 24.74], [-7.68, -6.29, 24.68], [-3.45, -4.88, 35.67], [-4.03, -2.73, 35.88], [-1.31, -4.17, 33.54], [-3.45, -4.88, 33.61], [-3.45, -4.88, 31.37], [-2.87, -7.04, 31.37], [-1.31, -4.16, 29.15], [-3.45, -4.88, 29.16], [-3.47, -4.89, 26.96], [-1.32, -4.16, 26.93], [-1.38, -4.16, 24.85], [-3.42, -4.86, 24.58], [-9.27, -9.19, 35.67], [-2.87, -7.04, 35.88], [-7.13, -8.48, 33.54], [-9.27, -9.2, 33.61], [-9.27, -9.19, 31.37], [-8.69, -11.35, 31.37], [-7.14, -8.47, 29.16], [-9.27, -9.19, 29.16], [-9.27, -9.19, 26.98], [-7.13, -8.47, 26.94], [-7.13, -8.49, 24.83], [-9.27, -9.17, 24.6], [-5.0, -7.76, 35.67], [-5.58, -5.6, 35.88], [-2.87, -7.04, 33.54], [-5.0, -7.76, 33.61], [-5.0, -7.76, 31.37], [-4.42, -9.91, 31.37], [-2.86, -7.03, 29.16], [-5.0, -7.76, 29.17], [-4.98, -7.75, 26.99], [-2.86, -7.04, 26.95], [-2.88, -7.05, 24.84], [-4.99, -7.78, 24.76], [-3.83, -12.07, 35.67], [-4.42, -9.91, 35.88], [-8.69, -11.35, 33.54], [-3.84, -12.07, 33.61], [-3.84, -12.07, 31.37], [-6.75, -1.29, 31.37], [-8.69, -11.35, 29.13], [-3.84, -12.07, 29.14], [-3.81, -12.08, 26.9], [-8.69, -11.35, 26.88], [-8.68, -11.32, 24.76], [-3.82, -12.09, 24.58], [-6.55, -10.63, 35.67], [-7.13, -8.48, 35.88], [-4.42, -9.91, 33.54], [-6.55, -10.63, 33.61], [-6.55, -10.63, 31.37], [-5.97, -12.79, 31.37], [-4.41, -9.91, 29.14], [-6.55, -10.63, 29.17], [-6.57, -10.63, 26.98], [-4.42, -9.92, 26.9], [-4.41, -9.89, 24.79], [-6.53, -10.61, 24.72]], "relaxed_positions_A": [[-5.24, -2.39, 7.32], [-5.24, -6.48, 7.74], [-6.98, -4.67, 7.98], [-6.98, -1.19, 9.15], [-5.23, -3.22, 9.45], [-5.24, -5.57, 9.97], [-6.98, -3.88, 11.42], [-5.24, -1.71, 11.34], [-6.98, -6.47, 11.4], [-5.24, -5.61, 12.85], [-5.24, -3.23, 13.23], [-6.98, -1.27, 13.57], [-6.98, -4.5, 14.76], [-5.24, 0.0, 15.1], [-5.24, -2.38, 15.48], [-6.98, -0.69, 16.96], [-5.24, -4.95, 16.96], [-6.98, -3.23, 16.96], [-5.22, -2.37, 18.45], [-5.27, -6.45, 18.85], [-6.95, -4.51, 19.12], [-6.99, -1.18, 20.32], [-5.31, -3.18, 20.69], [-5.37, -5.59, 21.16], [-6.91, -3.85, 22.59], [-5.3, -1.57, 22.55], [-7.21, -6.35, 22.83], [-1.75, -2.39, 7.32], [-8.73, -6.48, 7.74], [-3.49, -4.67, 7.98], [-3.49, -1.19, 9.15], [-1.74, -3.22, 9.45], [-1.75, -5.57, 9.97], [-3.49, -3.88, 11.42], [-1.75, -1.71, 11.34], [-3.49, -6.47, 11.4], [-1.75, -5.61, 12.85], [-1.75, -3.23, 13.23], [-3.49, -1.27, 13.57], [-3.49, -4.5, 14.76], [-1.75, 0.0, 15.1], [-1.75, -2.38, 15.48], [-3.49, -0.69, 16.96], [-1.75, -4.95, 16.96], [-3.49, -3.23, 16.96], [-1.75, -2.41, 18.46], [-8.71, -6.46, 18.81], [-3.51, -4.58, 19.18], [-3.47, -1.3, 20.37], [-1.55, -3.14, 20.74], [-1.6, -5.53, 21.07], [-3.46, -3.77, 22.14], [-1.66, -1.59, 22.67], [-3.44, -6.28, 22.33], [-5.24, -8.86, 7.32], [-1.75, -0.02, 7.74], [-6.98, -11.14, 7.98], [-6.98, -7.65, 9.15], [-5.23, -9.69, 9.45], [-5.24, -12.03, 9.97], [-6.98, -10.35, 11.42], [-5.24, -8.18, 11.34], [-3.49, -0.01, 11.4], [-5.24, -12.08, 12.85], [-5.24, -9.7, 13.23], [-6.98, -7.74, 13.57], [-6.98, -10.97, 14.76], [-5.24, -6.47, 15.1], [-5.24, -8.84, 15.48], [-6.98, -7.15, 16.96], [-5.24, -11.41, 16.96], [-6.98, -9.7, 16.96], [-5.25, -8.85, 18.45], [-1.75, -0.02, 18.79], [-7.01, -10.99, 19.14], [-7.0, -7.72, 20.37], [-5.43, -9.61, 20.71], [-5.27, -12.06, 21.02], [-6.85, -10.46, 22.62], [-5.3, -7.98, 22.67], [-7.0, -12.94, 22.42], [-8.73, -8.86, 7.32], [-5.24, -0.02, 7.74], [-3.49, -11.14, 7.98], [-3.49, -7.65, 9.15], [-8.72, -9.69, 9.45], [-8.73, -12.03, 9.97], [-3.49, -10.35, 11.42], [-8.73, -8.18, 11.34], [-6.98, -0.01, 11.4], [-8.73, -12.08, 12.85], [-8.73, -9.7, 13.23], [-3.49, -7.74, 13.57], [-3.49, -10.97, 14.76], [-8.73, -6.47, 15.1], [-8.73, -8.84, 15.48], [-3.49, -7.15, 16.96], [-8.73, -11.41, 16.96], [-3.49, -9.7, 16.96], [-8.73, -8.84, 18.44], [-8.72, -12.92, 18.84], [-3.47, -11.01, 19.14], [-3.51, -7.64, 20.31], [-8.59, -9.68, 20.67], [-8.74, -12.02, 21.15], [-3.59, -10.18, 22.06], [-8.75, -8.18, 22.55], [-3.57, -12.57, 22.7], [-4.62, -0.56, 35.75], [-8.69, -11.34, 35.96], [-5.98, -12.78, 33.61], [-4.62, -0.57, 33.69], [-4.62, -0.56, 31.44], [-4.04, -2.72, 31.44], [-5.98, -12.77, 29.21], [-4.62, -0.56, 29.22], [-4.61, -0.54, 26.99], [-5.98, -12.78, 27.0], [-5.98, -12.75, 24.88], [-4.6, -0.56, 24.67], [-6.17, -3.44, 35.75], [-6.75, -1.28, 35.96], [-4.04, -2.72, 33.61], [-6.17, -3.44, 33.69], [-6.17, -3.44, 31.44], [-5.59, -5.59, 31.44], [-4.03, -2.71, 29.2], [-6.18, -3.44, 29.24], [-6.14, -3.43, 27.04], [-4.04, -2.71, 26.99], [-4.03, -2.74, 24.88], [-6.19, -3.45, 24.76], [-1.9, -2.0, 35.75], [-5.98, -12.78, 35.96], [-6.76, -1.28, 33.61], [-1.91, -2.0, 33.69], [-1.91, -2.0, 31.44], [-1.32, -4.16, 31.44], [-6.75, -1.28, 29.2], [-1.9, -2.0, 29.24], [-1.94, -2.0, 27.04], [-6.76, -1.29, 27.01], [-6.77, -1.35, 24.89], [-1.91, -2.0, 24.8], [-7.72, -6.31, 35.75], [-1.32, -4.16, 35.96], [-5.59, -5.59, 33.61], [-7.73, -6.31, 33.69], [-7.73, -6.31, 31.44], [-7.14, -8.47, 31.44], [-5.58, -5.58, 29.2], [-7.72, -6.31, 29.23], [-7.74, -6.31, 26.99], [-5.61, -5.59, 26.99], [-5.52, -5.52, 24.87], [-7.7, -6.28, 24.75], [-3.46, -4.87, 35.75], [-4.04, -2.72, 35.96], [-1.32, -4.16, 33.61], [-3.46, -4.88, 33.69], [-3.46, -4.87, 31.44], [-2.88, -7.03, 31.44], [-1.34, -4.16, 29.2], [-3.46, -4.87, 29.24], [-3.47, -4.9, 27.02], [-1.31, -4.15, 27.0], [-1.4, -4.16, 24.9], [-3.45, -4.86, 24.67], [-9.28, -9.18, 35.75], [-2.88, -7.03, 35.96], [-7.14, -8.47, 33.61], [-9.28, -9.19, 33.69], [-9.28, -9.18, 31.44], [-8.7, -11.34, 31.44], [-7.14, -8.47, 29.21], [-9.28, -9.18, 29.23], [-9.29, -9.19, 27.03], [-7.15, -8.46, 27.0], [-7.14, -8.48, 24.89], [-9.28, -9.16, 24.7], [-5.01, -7.75, 35.75], [-5.59, -5.6, 35.96], [-2.88, -7.03, 33.61], [-5.01, -7.75, 33.69], [-5.01, -7.75, 31.44], [-4.43, -9.9, 31.44], [-2.88, -7.03, 29.21], [-5.02, -7.75, 29.24], [-5.0, -7.74, 27.04], [-2.87, -7.03, 27.02], [-2.94, -7.06, 24.9], [-5.01, -7.77, 24.82], [-3.84, -12.06, 35.75], [-4.43, -9.91, 35.96], [-8.7, -11.34, 33.61], [-3.85, -12.06, 33.69], [-3.85, -12.06, 31.44], [-6.76, -1.28, 31.44], [-8.7, -11.34, 29.18], [-3.85, -12.06, 29.22], [-3.83, -12.08, 26.98], [-8.69, -11.33, 26.98], [-8.69, -11.27, 24.87], [-3.83, -12.07, 24.62], [-6.56, -10.62, 35.75], [-7.14, -8.47, 35.96], [-4.43, -9.9, 33.61], [-6.56, -10.62, 33.69], [-6.56, -10.62, 31.44], [-5.98, -12.78, 31.44], [-4.43, -9.9, 29.2], [-6.56, -10.62, 29.24], [-6.56, -10.62, 27.04], [-4.43, -9.91, 26.98], [-4.43, -9.89, 24.86], [-6.56, -10.6, 24.79]], "largest_force_eV_per_A": 0.058}, "notes_on_the_results": {"warnings": ["The comparison with measurements ranked the pairs of endings by their works of separation less the learned potential's costs of cutting their faces, and wasn't repeated with this ranking.", "Another pair of endings ties with the first in this ranking, so its values could have come first."], "why_null": "Values of other_endings that aren't known to be sound are left out."}, "run_times": ["structure search with the learned potential PET-MAD and D3 (216 atoms): 317 s on 16 vCPUs (Intel Xeon).", "r²SCAN+rVV10 relaxation of a slab in our DFT code, 7 runs (108 to 216 atoms): 131 to 1,676 s each on 16 vCPUs (AMD EPYC, Intel Xeon).", "r²SCAN+rVV10 single point of a slab in our DFT code, 3 runs (216 atoms): 371 to 587 s each on 60 vCPUs (AMD EPYC, Intel Xeon).", "r²SCAN+rVV10 single point of a slab in our DFT code, 4 runs (108 atoms): 206 to 350 s each on 16 vCPUs (AMD EPYC, Intel Xeon).", "r²SCAN+rVV10 single points of two or three slabs that differ in their far faces, for the ranking, in our DFT code, 2 runs (27 to 36 atoms): 296 to 324 s each on 16 vCPUs (Intel Xeon)."]}